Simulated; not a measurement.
{"formula": "MgNi3B2", "space_group": "P6_422", "property": "dilute substitutional solute", "of": {"solute": "As"}, "method": {"name": "r²SCAN supercell, relaxed in a fixed cell and corrected for its strain", "program": "dft", "known_error": "In pure non-magnetic metals, plain r²SCAN missed 22 measured heats of solution by 0.13 eV on average and up to 0.5, 32 changes of volume by 0.6 Å³ and up to 3.8, with transition metals' the worst, and 18 bindings with a vacancy by 0.07 eV and up to 0.2, and all three heats at saturation were 0.3 to 0.7 eV too high; no compound was checked."}, "notes": ["One atom of As took the place of one of B or Mg or Ni in a supercell of 72 atoms that repeats every 9.7 Å, and the atoms were relaxed in the fixed cell. Each of four unlike sites was calculated.", "An element's sites are numbered in the order in which the structure lists them."], "structure": {"cell": {"a": 4.843, "c": 8.693}, "sites": [["Mg", "3a", 0, 0, 0], ["Ni", "3d", 0.5, 0, 0.5], ["Ni", "6f", 0.5, 0, 0.2076], ["B", "6i", 0.3868, 0.7736, 0]], "relaxed_in": "r²SCAN", "starting_structure": "a calculated one from the Materials Project"}, "values": {"replaces": "B", "heat_of_solution_from_its_element_eV": 0.98, "chemical_potential_of_the_replaced_atom_for_that_heat_from_its_element_eV": -0.82, "replaces_at_saturation": "Mg", "heat_of_solution_at_saturation_eV": 1.82, "change_of_volume_Å3_per_solute_atom": 14.6}, "ground_state": {"method": "r²SCAN", "program": "dft", "energy_above_hull_meV_per_atom": 0, "magnetic_order": "none"}, "notes_on_the_results": {"notes": ["Its heat of solution on B is 0.98 eV, counted from black As (space group Cmce, not its usual form). That is for the growth of the host that favours the solute most, with a chemical potential, counted from the element at 0 K, of −0.82 eV for B, in equilibrium with solid Mg₃Ni₇B₂ (structure by analogy) and solid Mg₃Ni₂₀B₆ from the Materials Project. The heat would be 1.24 eV on Mg, 2.13 eV on Ni1 and 2.87 eV on Ni2, in the growth that favours each. So those differences needn't be site preferences. The As prefers the site of B to that of Mg by 0.85 eV where the host is grown poorest in B, the site of Mg to that of B by 0.31 eV where it is poorest in Mg, and the site of B to that of Ni1 by 0.60 eV where it is poorest in Ni. At saturation the heat on Mg is 1.82 eV, with chemical potentials, counted from the elements at 0 K, of −0.58 eV for As and −0.94 eV for Mg, in equilibrium with solid Ni₄B₃ from the Materials Project, solid Mg₃As₂ from the Materials Project and solid Ni₂B from the Materials Project. The higher the heat at saturation, the less dissolves.", "With the As on B, relaxing moves the nearest atoms: 1 B by 0.22 Å outwards; 6 Ni by 0.14 Å outwards on average. The As stays on the site, and as nearest neighbours has 1 B at 2.12 Å and 6 Ni at 2.16 to 2.29 Å. By the cell's stress and the host's bulk modulus, each atom of As would swell the crystal by 14.6 Å³, or 149% of a mean atom's volume. For the fixed cell's strain, 0.13 eV has been taken off its energy there. For a large misfit, larger cells changed the heats by up to 0.2 eV in our three tests, and may change them by more. This state has no moments, and no run started with one on the solute.", "On Mg the As would change the volume by +1.4 Å³, and has 12 Ni at 2.60 to 3.08 Å, 4 B at 2.68 Å and 2 Mg at 2.80 Å. On Ni1 it would change the volume by +6.8 Å³, and has 6 Ni at 2.42 to 2.51 Å, 4 B at 2.45 Å and 4 Mg at 2.90 Å. On Ni2 it would change the volume by +7.7 Å³, and has 4 B at 2.18 Å and 5 Ni at 2.41 to 2.58 Å.", "No site between the atoms was calculated. Each cell was relaxed again after the As had been pushed 0.3 Å off its place, so that no symmetry could hold it. That gained no more than 0.02 eV. A lower form may still have been missed. Zero-point motion and the entropy of vibrations are left out."]}, "run_times": {"this_property": ["Choice of a supercell: 3 s on 16 vCPUs (AMD EPYC).", "r²SCAN single point, 11 runs: from 24 s (18 atoms, 768 k-points) to 3.5 min (72 atoms, 192 k-points) on 16 vCPUs (AMD EPYC), summing to 18 min.", "r²SCAN relaxation in a fixed cell, 12 runs (72 atoms, 3×3×3 k-mesh): from 38 s (4 steps) to 1.9 min (6 steps) on 16 vCPUs (AMD EPYC), summing to 14 min.", "Together these used 8.4 vCPU-hours.", "Its runs, timed or not, include those on the perfect crystal, but not any shared ones behind its elements' energies and its competing phases."]}}